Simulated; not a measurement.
{"formula": "HfZrTiNi2Pd2As4", "space_group": "Pm", "property": "Bader charges", "method": {"name": "r²SCAN, with Bader's analysis of the density", "program": "our DFT code", "known_error": "In our tests on over 100 crystals, our DFT code's and VASP's mean charges of an element differed by 0.01 e in the median, and by about 0.3 e at most, in perchlorates, where our DFT code's match a calculation with all the electrons."}, "notes": ["Sites are numbered by element in the order of the structure's list, and are given only where an element's atoms differ by 0.05 e or more.", "A Bader charge is not an oxidation state: in a salt it's usually smaller, and in an alloy it also counts how the atoms share the space.", "Our own script averages the atoms' charges, and gives any maximum of the density on a bond between two like atoms of a non-metal or metalloid to those atoms.", "Electrons between the atoms, as in an electride, count as an atom's unless the density has a maximum there.", "The values leave out spin–orbit coupling."], "values": {"mean_charges_e": {"Hf": 1.7, "Zr": 1.7, "Ti": 1.44, "Ni": -0.21, "Pd": -0.5, "As": -0.86}, "charges_of_unlike_sites_e": {"Pd1": -0.42, "Pd2": -0.58, "As1": -0.71, "As2": -0.78, "As3": -1.1, "As4": -0.83}, "mean_basin_volumes_Å3": {"Hf": 13.4, "Zr": 13.5, "Ti": 10.6, "Ni": 12.5, "Pd": 18.2, "As": 20.6}}, "structure": {"cell": {"a": 6.441, "b": 3.826, "c": 7.366, "beta": 90.76}, "sites": [["Hf", "1a", 0, 0, 0], ["Zr", "1b", 0.0753, 0.5, 0.6112], ["Ti", "1a", 0.5111, 0, 0.1249], ["Ni", "1a", 0.9139, 0, 0.3582], ["Ni", "1b", 0.1556, 0.5, 0.2477], ["Pd", "1a", 0.3957, 0, 0.7342], ["Pd", "1b", 0.6942, 0.5, 0.871], ["As", "1a", 0.2976, 0, 0.4048], ["As", "1a", 0.7852, 0, 0.6614], ["As", "1b", 0.2932, 0.5, 0.9499], ["As", "1b", 0.7758, 0.5, 0.2144]], "relaxed_in": "r²SCAN", "starting_structure": "a calculated one from the Open Quantum Materials Database"}, "ground_state": {"method": "r²SCAN", "program": "our DFT code", "energy_above_hull_meV_per_atom": 9, "magnetic_order": "none"}, "run_times": {"this_property": ["Our DFT code, r²SCAN single point with Bader charges (11 atoms, 480 k-points): 39 s on 16 vCPUs (AMD EPYC)."]}}